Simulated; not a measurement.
{"formula": "LaCo13", "space_group": "Fm-3c", "property": "phonon-limited electrical resistivity", "method": {"name": "Harmonic phonons and their coupling to each spin's electrons by linear response in PBEsol, without spin–orbit coupling, and then the Boltzmann equation with the spins held in the ground state's order, whose result our own script scales to the converged plasma energies", "program": "dft", "known_error": "It leaves out magnons and disorder of the spins, and in our tests it gave 0.24 to 0.79 times the measured resistivities of seven magnets that are ordered at 300 K, and Fe's current a polarisation of 21%, against 77% measured in a film (arXiv:2412.20531)."}, "notes": ["The mesh of phonons stands for a supercell 11 Å wide.", "The current is shared between the spins by Ziman's formula, as if only phonons scattered, and no collision flipped a spin.", "Magnons and disorder of the spins are left out. They add to the resistivity and mix the two spins' currents, the more so the nearer the ordering temperature is, which isn't calculated here.", "A magnet's phonons are interpolated plainly, with no correction from the mesh for the Fermi surface, which can put λ a fifth or more off.", "These numbers are for spins that are held in order, which can itself make directions differ. If the real crystal orders only below 300 K, or not at all, then at 300 K its current isn't polarised, and any disordered moments may scatter more than the phonons do.", "It's in PBEsol since we don't run r²SCAN's linear response on magnets.", "The remaining notes are on the crystal's structure and ground state.", "r²SCAN can give a metal moments that are too large, or that the real one lacks, and can choose the wrong order."], "caution": "Some of these results are doubtful; see the notes after them.", "values": {"resistivity_300K_microohm_cm": 18, "current_weighted_mean_free_path_300K_nm": 16, "currents_spin_polarisation_towards_the_majority_percent": 94, "carriers_by_spin": {"majority": {"plasma_energy_eV": 2.7, "states_at_fermi_level_per_eV_per_atom": 0.19, "electron_phonon_coupling_lambda": 0.11, "transport_electron_phonon_coupling": 0.12}, "minority": {"plasma_energy_eV": 1.5, "states_at_fermi_level_per_eV_per_atom": 1.1, "electron_phonon_coupling_lambda": 1.16, "transport_electron_phonon_coupling": 1.15}}}, "structure": {"cell": {"a": 11.214}, "sites": [["La", "8a", 0.25, 0.25, 0.25], ["Co", "8b", 0, 0, 0], ["Co", "96i", 0, 0.118, 0.1782]], "relaxed_in": "r²SCAN", "starting_structure": "a measured one from the Crystallography Open Database"}, "measured": ["The measured Curie temperature is 1318 K (quoted by Ido et al., Journal of Applied Physics, 1990)."], "ground_state": {"method": "r²SCAN", "program": "dft", "energy_above_hull_meV_per_atom": 0, "magnetic_order": "ferromagnetic"}, "notes_on_the_results": {"notes": ["The values aren't for the structure given, but for the one to which it relaxes again in PBEsol, where its volume is 3.2% smaller. The moments within its atoms' spheres are 16% below the ground state's, and its net moment is 19.67 μB per formula unit, against the ground state's 22.43.", "Any mean free path isn't scaled to the converged plasma energies, and its convergence wasn't checked. With an eighth of the points on the mesh for the Fermi surface, the resistivity differs by 11%. For any spin that carries much of the current, the full mesh's density of states is within 3% of the converged one. The phonons' own mesh wasn't refined. At q = (0.5, 0.5, 0.5) in the reciprocal axes of the cell that is given, where a distortion would double the primitive cell, the phonons are merely interpolated, so an instability there could be missed."]}, "run_times": {"this_property": ["PBEsol single point (28 atoms, 3×3×3 k-mesh, spin-polarised): 16 s on 4 vCPUs (AMD EPYC).", "PBEsol single point (28 atoms, 7×7×7 k-mesh, spin-polarised): 24 s on 16 vCPUs (AMD EPYC).", "PBEsol relaxation (28 atoms, 5×5×5 k-mesh, spin-polarised, 5 steps): 17 s on 16 vCPUs (AMD EPYC).", "PBEsol DFPT electron–phonon coupling with its ground state and Boltzmann resistivity (28 atoms, 108 k-points, 4-point q-mesh, 2,048-point fine k- and q-mesh, spin-polarised): 19 h on 60 vCPUs (Intel Xeon).", "Together these used 1124 vCPU-hours."]}}